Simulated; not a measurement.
{"material": "amorphous SiO₂/largely crystalline HfO₂ with an oxide layer of 75% La and 25% Tc", "family": "dipole layers between amorphous silica and largely crystalline hafnia", "design": {"dopant": "La", "codopant": "Tc", "share": 25}, "added_cations_1e14_per_cm2": {"La": 5.44, "Tc": 1.81}, "method": "Learned potentials made this structure. NEP89 quenched the two films, and PET-MAD relaxed them, and then, with every mass set to 25 u, melted the middle of the stack at 5000 K, held it at 3200 K for 4.5 ps, cooled it to 1400 K in 9 ps and then to 100 K, and relaxed it. r²SCAN at 500 eV (PAW, Γ point, dipole correction) then relaxed it for up to 12 steps, towards 0.12 eV/Å. Atoms tagged 0 stayed where the potentials put them, and those tagged 2 moved as one body. The undoped stacks' and crystalline oxides' values were calculated beforehand in the DFT code, with the same PAW files. A threshold shift is the vacuum step of a blank, which is the same stack with a layer of HfO₂, less this stack's. In trials with Tc alone, no chain of bonds joined the silica to the hafnia in 8 of 11 cells. The shift of such a cell is that of two separate faces with the oxide between them, and not of a bonded gate stack.", "check_against_measurements": "This method missed its check: for six elements, differences between mean shifts were 0.32 V off, where 0.25 was allowed and predicting no change gives 0.44. That supports a large change's direction, and not its size. The other quantities are unchecked. No measured shift was compared for Tc.", "limits": "There is no silicon channel, gate metal or fixed charge, and the layer was put at the interface by hand. The potentials have no explicit long-range electrostatics. PET-MAD's energies favour large dipoles more than r²SCAN's do, so it probably exaggerates differences between layers. The slab's free faces can set its gap. The melt's height is fixed by an assumed volume for each oxide, which the added thickness mostly repeats.", "note": "This is one small glass. Its step scatters from glass to glass by 0.6 to 1.2 V, depending on the layer, so only the mean of many is a prediction. A state's shares are as the DFT code divides it among the atoms, and another division would give other shares.", "zero_of_the_shifts": "The blank only adds HfO₂ to HfO₂, which should shift nothing, yet its vacuum step lies 0.26 ± 0.05 V from that of the stack with no layer, for an unknown cause. So the zero of these shifts is unsure by about that much, and those from the blank were mostly more negative than the measured ones.", "threshold_shift_of_all_cells_V": {"mean": -0.511, "standard_error": 0.071, "cells": 113, "mean_from_the_stack_with_no_layer": -0.247}, "r2SCAN": {"vacuum_step_hafnia_less_silica_eV": -0.773, "slab_gap_eV": 1.416, "highest_filled_state_shares": {"Si": 0.0, "O": 0.95, "Hf": 0.04, "La": 0.0, "Tc": 0.0}, "lowest_empty_state_shares": {"Si": 0.0, "O": 0.49, "Hf": 0.0, "La": 0.03, "Tc": 0.49}, "threshold_shift_V": -1.059, "largest_force_left_eV_per_angstrom": 1.165, "dopants": {"La": {"effective_coordination_number": 5.7, "oxygen_bond_angstrom": 2.44, "share_of_its_oxygens_on_Si": 0.21, "share_of_its_oxygens_on_Hf": 0.62}, "Tc": {"effective_coordination_number": 3.94, "oxygen_bond_angstrom": 1.715, "share_of_its_oxygens_on_Si": 0.0, "share_of_its_oxygens_on_Hf": 0.12}}, "Si_O_Si_bridges": 45, "oxygens_on_one_Si": 6, "O_O_bonds": 0}, "structure_from_the_learned_potentials": {"cell_angstrom": [10.5, 10.5, 30.0], "elements": "Si O O O O Si O Si O O O O O O O O Si O O O O Si Si O Si Si Si Si O O O O O O O O O Si O O O Si Si O O O Si O Si Si Si Si O O Si O O O O O O O Si Si O O Si Si O Si O O Hf O O O Hf O O Hf O Hf Hf Hf O O O Hf Hf Hf O O O O O O O O O O O Hf O Hf Hf O O O Hf Hf O Hf O Hf O O O O O Hf Hf O O O O O Hf O O O O Hf Hf O Hf O O O O O O O Hf Hf O O O O O O O La O O La Tc O O La O O O Tc O O La La La", "tags": "111110011001101000000000011101110111111111001001100110110110101100000001212111111121211212121212122122221121111111212222212221112212211122221222111111111111111111111111", "positions_angstrom": [[2.571, 9.622, 10.802], [4.946, 4.886, 13.014], [7.674, 0.306, 12.575], [1.451, 10.378, 9.908], [9.132, 1.666, 14.395], [8.188, 0.898, 6.702], [1.486, 5.811, 5.053], [1.695, 2.998, 12.128], [2.671, 8.033, 10.509], [5.612, 6.841, 7.05], [10.018, 4.666, 8.313], [8.404, 3.506, 10.028], [9.76, 5.024, 12.97], [2.063, 1.444, 7.673], [8.657, 9.275, 10.418], [3.98, 1.221, 5.725], [5.26, 0.381, 6.296], [0.76, 6.857, 7.369], [5.217, 0.581, 7.896], [10.128, 4.132, 5.806], [8.543, 2.496, 7.029], [6.962, 6.324, 7.848], [1.515, 7.2, 5.963], [6.756, 0.891, 5.89], [4.861, 9.972, 9.004], [2.362, 6.487, 10.81], [9.819, 2.651, 10.349], [8.486, 1.68, 12.934], [9.312, 0.175, 5.728], [5.672, 3.737, 10.731], [7.515, 5.37, 11.693], [1.541, 5.813, 9.608], [3.102, 7.544, 6.176], [2.209, 9.742, 12.362], [3.241, 3.162, 11.615], [6.684, 9.966, 15.268], [6.242, 9.407, 9.625], [0.79, 5.484, 13.307], [3.946, 10.348, 10.286], [10.316, 1.724, 9.092], [6.689, 5.503, 9.218], [0.991, 0.008, 13.174], [1.259, 4.335, 5.767], [4.125, 8.691, 8.311], [1.441, 6.387, 12.13], [7.865, 5.227, 6.983], [2.407, 1.551, 6.043], [7.842, 8.213, 12.736], [8.2, 4.674, 13.034], [0.943, 5.465, 8.19], [9.067, 4.085, 7.062], [7.75, 9.179, 9.073], [10.104, 9.808, 12.59], [0.387, 9.993, 7.592], [8.574, 9.489, 12.077], [0.894, 6.304, 14.675], [1.448, 0.438, 5.347], [9.411, 1.747, 11.598], [0.709, 6.239, 21.093], [7.754, 7.709, 8.281], [0.667, 3.419, 10.897], [8.077, 10.421, 8.047], [7.096, 4.44, 10.376], [4.401, 4.312, 11.627], [0.643, 8.482, 5.41], [5.111, 9.277, 5.971], [0.287, 9.986, 5.969], [4.492, 8.036, 6.854], [2.027, 2.975, 5.309], [0.948, 0.635, 8.594], [1.867, 4.512, 7.27], [3.782, 5.697, 10.92], [8.482, 9.675, 23.408], [8.792, 4.554, 19.317], [4.601, 9.668, 24.894], [3.704, 4.851, 19.07], [10.218, 0.91, 20.882], [4.532, 0.946, 14.834], [6.324, 4.094, 19.756], [4.694, 4.536, 20.815], [5.948, 7.495, 18.947], [2.056, 6.208, 19.535], [0.647, 0.914, 24.505], [7.847, 4.457, 16.304], [7.367, 0.926, 23.125], [5.988, 3.434, 15.494], [5.693, 7.574, 15.386], [5.898, 0.921, 24.519], [0.487, 6.785, 16.534], [3.239, 6.16, 23.414], [1.004, 1.064, 17.781], [1.792, 9.662, 24.933], [3.384, 6.158, 21.274], [4.601, 6.163, 24.896], [0.954, 4.575, 19.151], [1.793, 6.159, 24.933], [5.941, 9.518, 20.731], [7.046, 6.175, 24.946], [1.796, 2.66, 24.932], [8.695, 6.19, 21.278], [4.651, 4.419, 22.931], [0.649, 7.912, 24.51], [4.647, 0.916, 22.933], [0.648, 4.412, 24.508], [7.559, 9.936, 19.585], [2.259, 6.358, 17.302], [4.604, 2.671, 24.888], [0.991, 10.438, 14.763], [7.791, 2.714, 19.335], [10.041, 7.921, 20.673], [10.107, 8.548, 16.481], [4.641, 0.715, 20.771], [7.702, 9.91, 17.626], [10.184, 4.42, 20.771], [9.894, 0.926, 22.921], [3.839, 2.679, 21.155], [9.898, 7.92, 22.926], [4.651, 7.911, 22.936], [9.851, 9.675, 24.879], [5.898, 4.422, 24.521], [8.484, 6.175, 23.414], [9.366, 5.697, 16.636], [7.369, 7.923, 23.128], [7.047, 2.673, 24.941], [7.044, 9.673, 24.938], [8.756, 9.684, 21.281], [7.342, 6.069, 19.698], [3.512, 9.589, 21.351], [2.12, 0.912, 23.117], [9.852, 6.17, 24.887], [8.741, 2.725, 21.244], [8.482, 2.676, 23.41], [3.237, 9.662, 23.415], [0.798, 2.562, 20.726], [4.738, 7.899, 20.744], [0.686, 9.716, 20.442], [9.896, 4.423, 22.925], [2.125, 7.91, 23.124], [7.369, 4.428, 23.13], [2.121, 4.411, 23.119], [8.133, 2.789, 17.314], [9.855, 2.671, 24.881], [5.9, 7.919, 24.523], [3.237, 2.663, 23.41], [8.459, 7.896, 19.331], [6.83, 5.634, 17.449], [5.938, 6.214, 21.137], [4.599, 9.022, 13.494], [3.412, 7.801, 19.207], [7.715, 3.135, 12.904], [1.326, 1.548, 12.676], [2.011, 9.594, 18.388], [8.993, 0.965, 19.31], [3.969, 9.212, 16.487], [2.286, 2.721, 18.773], [4.799, 2.255, 15.949], [1.583, 4.073, 13.348], [6.431, 1.269, 19.863], [5.978, 6.939, 13.013], [3.334, 3.063, 16.327], [0.618, 7.558, 18.891], [7.597, 5.337, 14.386], [5.082, 9.387, 15.107], [5.357, 1.57, 17.367], [3.469, 0.723, 19.196], [9.797, 0.58, 16.263], [4.518, 6.586, 17.335], [7.845, 7.954, 16.726]]}, "structure_after_r2SCAN": {"cell_angstrom": [10.5, 10.5, 30.0], "elements": "Si O O O O Si O Si O O O O O O O O Si O O O O Si Si O Si Si Si Si O O O O O O O O O Si O O O Si Si O O O Si O Si Si Si Si O O Si O O O O O O O Si Si O O Si Si O Si O O Hf O O O Hf O O Hf O Hf Hf Hf O O O Hf Hf Hf O O O O O O O O O O O Hf O Hf Hf O O O Hf Hf O Hf O Hf O O O O O Hf Hf O O O O O Hf O O O O Hf Hf O Hf O O O O O O O Hf Hf O O O O O O O La O O La Tc O O La O O O Tc O O La La La", "tags": "111110011001101000000000011101110111111111001001100110110110101100000001212111111121211212121212122122221121111111212222212221112212211122221222111111111111111111111111", "positions_angstrom": [[2.59, 9.57, 10.764], [4.938, 4.797, 12.968], [7.702, 0.38, 12.609], [1.474, 10.334, 9.874], [9.049, 1.853, 14.465], [8.188, 0.898, 6.702], [1.486, 5.811, 5.053], [1.723, 2.91, 11.996], [2.77, 7.991, 10.446], [5.612, 6.841, 7.05], [10.018, 4.666, 8.313], [8.41, 3.451, 9.971], [9.842, 5.126, 12.806], [2.063, 1.444, 7.673], [8.634, 9.311, 10.411], [3.98, 1.221, 5.725], [5.26, 0.381, 6.296], [0.76, 6.857, 7.369], [5.217, 0.581, 7.896], [10.128, 4.132, 5.806], [8.543, 2.496, 7.029], [6.962, 6.324, 7.848], [1.515, 7.2, 5.963], [6.756, 0.891, 5.89], [4.861, 9.972, 9.004], [2.49, 6.442, 10.731], [9.825, 2.625, 10.319], [8.51, 1.764, 12.944], [9.312, 0.175, 5.728], [5.731, 3.667, 10.705], [7.572, 5.405, 11.553], [1.625, 5.772, 9.572], [3.102, 7.544, 6.176], [2.172, 9.593, 12.31], [3.254, 3.143, 11.468], [6.285, 10.191, 15.17], [6.238, 9.388, 9.616], [0.901, 5.393, 13.205], [3.958, 10.338, 10.294], [10.282, 1.669, 9.082], [6.665, 5.47, 9.187], [0.995, -0.057, 13.074], [1.259, 4.335, 5.767], [4.125, 8.691, 8.311], [1.644, 6.264, 12.071], [7.865, 5.227, 6.983], [2.407, 1.551, 6.043], [7.742, 8.271, 12.692], [8.284, 4.809, 12.93], [0.943, 5.465, 8.19], [9.067, 4.085, 7.062], [7.747, 9.183, 9.059], [10.069, 9.791, 12.543], [0.387, 9.993, 7.592], [8.533, 9.53, 12.061], [1.118, 6.153, 14.565], [1.448, 0.438, 5.347], [9.457, 1.784, 11.627], [0.914, 5.402, 20.731], [7.754, 7.709, 8.281], [0.698, 3.381, 10.786], [8.077, 10.421, 8.047], [7.123, 4.396, 10.311], [4.437, 4.25, 11.552], [0.643, 8.482, 5.41], [5.111, 9.277, 5.971], [0.287, 9.986, 5.969], [4.492, 8.036, 6.854], [2.027, 2.975, 5.309], [0.948, 0.635, 8.594], [1.867, 4.512, 7.27], [3.94, 5.684, 10.827], [8.676, 8.828, 23.012], [9.012, 3.689, 18.977], [4.796, 8.822, 24.498], [3.929, 4.044, 18.684], [10.383, 0.075, 20.468], [4.203, 1.1, 14.224], [6.509, 3.256, 19.381], [4.903, 3.704, 20.452], [6.125, 6.589, 18.512], [2.283, 5.39, 19.196], [0.842, 0.067, 24.108], [8.188, 3.506, 15.843], [7.561, 0.08, 22.728], [6.184, 3.02, 15.138], [5.678, 7.47, 15.224], [6.093, 0.074, 24.122], [0.638, 6.086, 16.45], [3.434, 5.313, 23.017], [1.06, 0.274, 17.645], [1.987, 8.815, 24.536], [3.59, 5.313, 20.887], [4.796, 5.316, 24.499], [1.189, 3.769, 18.756], [1.988, 5.312, 24.536], [6.13, 8.669, 20.306], [7.241, 5.328, 24.55], [1.991, 1.813, 24.535], [8.891, 5.374, 20.873], [4.846, 3.572, 22.534], [0.844, 7.065, 24.113], [4.842, 0.07, 22.536], [0.843, 3.565, 24.112], [7.707, 9.07, 19.138], [2.498, 5.674, 16.965], [4.799, 1.824, 24.491], [0.966, 10.411, 14.653], [7.939, 1.871, 19.03], [10.182, 7.072, 20.33], [10.231, 7.863, 16.344], [4.828, -0.125, 20.388], [7.684, 9.077, 17.144], [10.416, 3.583, 20.392], [10.089, 0.079, 22.525], [4.032, 1.847, 20.74], [10.093, 7.073, 22.529], [4.846, 7.064, 22.54], [10.046, 8.828, 24.483], [6.093, 3.575, 24.124], [8.679, 5.328, 23.017], [9.69, 4.784, 16.145], [7.564, 7.076, 22.732], [7.242, 1.826, 24.544], [7.239, 8.826, 24.541], [8.91, 8.845, 20.864], [7.55, 5.206, 19.285], [3.71, 8.736, 20.945], [2.315, 0.065, 22.72], [10.047, 5.323, 24.49], [8.927, 1.829, 20.857], [8.677, 1.829, 23.013], [3.432, 8.816, 23.019], [0.984, 1.732, 20.34], [4.945, 7.058, 20.359], [0.849, 8.856, 20.133], [10.091, 3.576, 22.528], [2.32, 7.063, 22.727], [7.564, 3.582, 22.733], [2.316, 3.564, 22.722], [8.308, 1.973, 17.033], [10.049, 1.824, 24.485], [6.095, 7.072, 24.126], [3.432, 1.816, 23.014], [8.628, 7.07, 18.904], [7.194, 4.755, 17.07], [6.149, 5.375, 20.741], [4.62, 8.929, 13.276], [3.619, 6.979, 18.83], [7.805, 3.252, 12.857], [1.404, 1.431, 12.483], [2.148, 8.78, 18.161], [9.128, 0.082, 18.87], [3.709, 9.301, 15.973], [2.517, 1.891, 18.412], [4.681, 2.164, 15.468], [1.545, 3.912, 13.252], [6.567, 0.423, 19.411], [5.928, 6.883, 12.686], [3.46, 3.35, 15.79], [0.78, 6.696, 18.557], [7.621, 5.458, 14.24], [5.028, 9.114, 14.929], [4.874, 1.355, 16.936], [3.649, -0.118, 18.829], [9.763, -0.021, 16.215], [4.745, 5.55, 16.974], [8.033, 7.028, 16.357]]}, "run_times": ["melt and quench of 2 cells with the learned potential PET-MAD, 64 runs (168 atoms): 2,134 to 11,784 s each on 4 vCPUs (AMD EPYC, Intel Xeon).", "r²SCAN relaxation, 128 runs (168 atoms): 155 to 1,141 s each on 16 vCPUs (AMD EPYC, Intel Xeon).", "HSE06 single point, 4 runs (168 atoms): 984 to 2,833 s each on 16 vCPUs (AMD EPYC, Intel Xeon)."]}